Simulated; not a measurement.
{"formula": "Cs3NaZn2Cl8", "space_group": "P-3m1", "property": "electric field gradients and quadrupole couplings", "method": {"name": "r²SCAN+rVV10", "program": "dft", "known_error": "In our tests on 74 crystals, 83 quadrupole couplings of various elements lay typically 10% from the measured ones, and within 25% four times in five, though small ones can be far off."}, "notes": ["The gradients are for atoms at rest. Vzz is the tensor's principal value of largest size. A coupling is the size of eQVzz/h, for the isotope's tabulated quadrupole moment Q (Stone, IAEA, INDC(NDS)-0833, 2021). A site's number counts its element's sites in the structure's order.", "The remaining notes are on the crystal's structure and ground state.", "The gap of a halide in r²SCAN+rVV10 is typically 25 to 35% too narrow, by our tests."], "values": {"sites": {"Cs1": {"Vzz_1e21_V_per_m2": -5.07, "asymmetry": 0.0, "isotope": "133Cs", "quadrupole_coupling_size_MHz": 0.421, "highest_NQR_line_MHz": 0.09}, "Cs2": {"Vzz_1e21_V_per_m2": -1.29, "asymmetry": 0.0, "isotope": "133Cs", "quadrupole_coupling_size_MHz": 0.107, "highest_NQR_line_MHz": 0.023}, "Na": {"Vzz_1e21_V_per_m2": -0.27, "asymmetry": 0.0, "isotope": "23Na", "quadrupole_coupling_size_MHz": 0.677, "highest_NQR_line_MHz": 0.339}, "Zn": {"Vzz_1e21_V_per_m2": -3.54, "asymmetry": 0.0, "isotope": "67Zn", "quadrupole_coupling_size_MHz": 10.5, "highest_NQR_line_MHz": 3.14}, "Cl1": {"Vzz_1e21_V_per_m2": 12.0, "asymmetry": 0.0, "Vzz_axis": "along c (towards a neighbouring Zn)", "isotope": "35Cl", "quadrupole_coupling_size_MHz": 23.7, "highest_NQR_line_MHz": 11.9}, "Cl2": {"Vzz_1e21_V_per_m2": 9.53, "asymmetry": 0.02, "Vzz_axis": "towards a neighbouring Zn", "isotope": "35Cl", "quadrupole_coupling_size_MHz": 18.8, "highest_NQR_line_MHz": 9.41}}}, "structure": {"cell": {"a": 7.221, "c": 9.43}, "sites": [["Cs", "1a", 0, 0, 0], ["Cs", "2d", "1/3", "2/3", 0.368], ["Na", "1b", 0, 0, 0.5], ["Zn", "2d", "1/3", "2/3", 0.7844], ["Cl", "2d", "1/3", "2/3", 0.0176], ["Cl", "6i", 0.1672, 0.8328, 0.6852]], "relaxed_in": "r²SCAN+rVV10", "starting_structure": "a calculated one from the Alexandria database"}, "ground_state": {"method": "r²SCAN+rVV10", "program": "dft", "energy_above_hull_meV_per_atom": 9, "magnetic_order": "none"}, "notes_on_the_results": {"notes": ["By Löwdin's projections, Cl1's p orbital along the axis of Vzz holds 1.76 electrons, and the two across it 1.93 each on average; Cl2's p orbital along the axis of Vzz holds 1.82 electrons, and the two across it 1.89 each on average. These counts move charge from anions to cations, so they compare only between sites with like neighbours, and to about 0.03 electron. In our tests an imbalance of under 0.2 electron followed the gradient poorly."]}, "run_times": {"this_property": ["r²SCAN+rVV10 single point with electric field gradients (14 atoms, 100 k-points): 27 s on 4 vCPUs (Intel Xeon).", "r²SCAN+rVV10 single point (14 atoms, 100 k-points): 36 s on 4 vCPUs (Intel Xeon).", "Together these used 4.2 vCPU-minutes."]}}